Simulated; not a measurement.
{"formula": "Ba2LaInTe5", "space_group": "Cmc2_1", "property": "surface energy and band edges", "of": {"face": "(0 0 1)", "terminations": ["Ba, with Te at 0.17 Å beneath it as cut", "Te, with Ba at 0.82 Å beneath it as cut"]}, "method": {"name": "r²SCAN+rVV10 on a slab", "program": "dft"}, "notes": ["The slab's two sides differ, so its energy and stress are their means, and any pair of numbers is in the order of the terminations.", "The slab is bare and stoichiometric. A learned potential (PET-OMat) chose its cut.", "The values leave out spin–orbit coupling.", "The remaining notes are on the crystal's structure and ground state.", "Without spin–orbit coupling, a narrow gap in r²SCAN+rVV10 of a compound of Sb, Te, Hg or Tl can be too wide as well as too narrow.", "With spin–orbit coupling a gap in r²SCAN+rVV10 is usually too narrow, so it needn't be nearer the real one than the gap without."], "caution": "Some of these results are doubtful; see the notes after them.", "structure": {"cell": {"a": 4.631, "b": 20.497, "c": 14.202}, "sites": [["Ba", "4a", 0, 0.1173, 0], ["Ba", "4a", 0, 0.1267, 0.3629], ["La", "4a", 0, 0.2083, 0.664], ["In", "4a", 0, 0.4439, 0.2479], ["Te", "4a", 0, 0.0449, 0.6323], ["Te", "4a", 0, 0.2929, 0.0118], ["Te", "4a", 0, 0.3129, 0.3241], ["Te", "4a", 0, 0.3604, 0.6796], ["Te", "4a", 0, 0.496, 0.9203]], "relaxed_in": "r²SCAN+rVV10", "starting_structure": "a calculated one from the Alexandria database", "slab": {"atoms": 36, "thickness_A": 28.4, "surface_cell": {"a": 4.63, "b": 10.51, "gamma": 77.3}}}, "values": {"mean_surface_energy_J_per_m2": null, "ionisation_energy_eV": null, "electron_affinity_eV": null}, "ground_state": {"method": "r²SCAN+rVV10", "program": "dft", "energy_above_hull_meV_per_atom": 0, "magnetic_order": "none"}, "notes_on_the_results": {"notes": ["As cut, the slab seems to have an electric field inside, from a polar cut or from charge that passes between its sides, and it wasn't relaxed. Another termination of this face needn't have one. Such a field tilts a slab's levels, and makes its energy depend on its thickness. So its figures are unreliable, and none is given as a value.", "The cut breaks 12.6 Ba–Te (3.54 to 3.69 Å) bonds per nm², besides 2.1 Ba–Te (4.18 Å) contacts, for the two new faces together."], "on_the_method": {"known_error": "None applies, since it gives no value."}}, "run_times": {"this_property": ["The learned potential PET-OMat, first guess at the structure, which DFT may not use (18 atoms): 9 s on 4 vCPUs (AMD EPYC).", "The learned potential PET-OMat, screening and relaxations of candidate slabs, 4 runs (at most 128 atoms): from 78 s (1 face) to 9.2 min (15 faces) on 16 vCPUs (AMD EPYC), summing to 14 min.", "r²SCAN+rVV10 relaxation in a fixed cell, 8 runs (cell with vacuum): from 26 s (18 atoms, 10 k-points, 6 steps) to 9.1 min (144 atoms, 4 k-points, 12 steps) on 16 vCPUs, summing to 29 min.", "r²SCAN+rVV10 single point, 4 runs (18 atoms, cell with vacuum): from 35 s (8 k-points) to 1.9 min (14 k-points) on 4 vCPUs, summing to 4.5 min.", "r²SCAN+rVV10 single point, 19 runs: from 18 s (18 atoms, 60 k-points) to 3.9 min (108 atoms, 8 k-points, cell with vacuum) on 16 vCPUs, summing to 28 min.", "r²SCAN+rVV10 single point (108 atoms, 24 k-points, cell with vacuum): 13 min on 32 vCPUs (Intel Xeon).", "r²SCAN+rVV10 single point with band energies, 4 runs (cell with vacuum): from 68 s (36 atoms, 14 k-points, bands at 18 k-points) to 12 min (144 atoms, 4 k-points, bands at 9 k-points) on 16 vCPUs (AMD EPYC), summing to 26 min.", "r²SCAN+rVV10 single point with band energies, 2 runs (18 atoms, bands at 1 k-point): 25 s (24 k-points) and 43 s (40 k-points) on 4 vCPUs (AMD EPYC).", "HSE06 single point with band energies (18 atoms, 24 k-points, bands at 1 k-point): 50 s on 32 vCPUs (Intel Xeon).", "HSE06 single point, 2 runs (18 atoms, 8 k-points, cell with vacuum): 61 to 72 s each on 16 vCPUs (AMD EPYC).", "Together these used 34 vCPU-hours.", "These runs were for 8 cuts of its faces together."]}}